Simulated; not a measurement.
{"formula": "Sc2MnGeSi", "space_group": "C2/m", "property": "relaxed structure and formation energy", "method": {"name": "r²SCAN", "program": "dft", "known_error": "On magnetic metals in our tests, it missed measured formation enthalpies by 0.08 eV per atom and volumes by 2% on average. Its competing phases and elements may have used one too. Put on one zero, their energies agreed within 0.13 meV per atom in nine of ten, but about one magnetic run in fifty ended in another state."}, "notes": ["A learned potential took the relaxation's first steps, and DFT finished it. No distortion of lower symmetry was looked for, except any that an order of spins or orbitals brings, so the crystal may be unstable against one.", "The hull is built from a list of measured and predicted phases of these elements, in the same method. Most of those were relaxed by a learned potential and then loosely by DFT, which in a few left the potential's cell as it was.", "In our tests the cohesive energies of 22 transition metals missed by 0.4 eV per atom on average, and a compound carries its elements' errors in proportion.", "The states at the Fermi level are averaged over about 0.1 eV.", "A label such as Sc1 counts that element's sites, in the structure's order.", "Our list of phases has no other structure of this formula, so none was compared.", "r²SCAN can give a metal moments that are too large, or that the real one lacks, and can choose the wrong order."], "values": {"formation_energy_eV_per_atom": -0.776, "energy_above_hull_meV_per_atom": 0, "cohesive_energy_eV_per_atom": 4.74, "band_gap_eV": 0.0, "states_at_fermi_level_per_eV_per_atom": 0.35, "unenhanced_sommerfeld_coefficient_mJ_per_K2_per_mol_of_atoms": 0.82, "density_g_per_cm3": 4.65, "volume_Å3_per_atom": 17.53, "magnetic_order": "antiferromagnetic", "kind_of_order_is_decided_in_this_method": true, "net_moment_μB_per_formula_unit": 0.0, "dimensions_of_bonding": 3, "is_polar": false, "nearest_neighbours_Å": {"Mn–Si": 2.38, "Ge–Ge": 2.54, "Sc–Si": 2.77, "Sc–Ge": 2.78}, "neighbours": {"Sc1": "2 Ge at 2.78 Å, 4 Si (2 at 2.85 and 2 at 2.89 Å), 4 Mn (1 at 2.98, 2 at 2.99 and 1 at 3.00 Å) and 4 Sc (1 at 3.29, 1 at 3.45 and 2 at 3.50 Å) [1 more Si at 3.47 Å]", "Sc2": "1 Si at 2.77 Å, 5 Ge (2 at 2.87, 2 at 2.96 and 1 at 2.97 Å), 2 Mn at 3.07 Å and 7 Sc at 3.37 to 3.71 Å", "Mn": "3 Si (2 at 2.38 and 1 at 2.46 Å), 1 Ge at 2.57 Å, 6 Sc at 2.98 to 3.07 Å and 2 Mn at 3.05 Å", "Ge": "1 Ge at 2.54 Å, 1 Mn at 2.57 Å and 7 Sc at 2.78 to 2.97 Å", "Si": "3 Mn (2 at 2.38 and 1 at 2.46 Å), 1 Si at 2.43 Å and 5 Sc (1 at 2.77, 2 at 2.85 and 2 at 2.89 Å)"}, "shortest_distances_of_other_pairs_Å": {"Ge–Si": 3.7}, "lowest_mixture_of_other_formulas": [{"formula": "Sc3Mn3Ge2Si", "space_group": "P-62m", "share_of_atoms": 0.6, "formation_energy_eV_per_atom": -0.699, "structure_is_by_analogy": true}, {"formula": "ScSi", "space_group": "Cmcm", "share_of_atoms": 0.267, "formation_energy_eV_per_atom": -0.87, "structure_is_from": "the Materials Project"}, {"formula": "ScGe", "space_group": "Cmcm", "share_of_atoms": 0.133, "formation_energy_eV_per_atom": -0.895, "structure_is_from": "the Materials Project"}], "energy_above_that_mixture_meV_per_atom": -6}, "structure": {"cell": {"a": 10.276, "b": 4.02, "c": 9.605, "beta": 117.9}, "sites": [["Sc", "4i", 0.0069, 0, 0.1747], ["Sc", "4i", 0.1846, 0, 0.6109], ["Mn", "4i", 0.2746, 0, 0.1295], ["Ge", "4i", 0.4764, 0, 0.6183], ["Si", "4i", 0.3662, 0, 0.934]], "relaxed_in": "r²SCAN", "before_relaxation": {"source": "a calculated one from the Open Quantum Materials Database", "space_group": "C2/m", "cell": {"a": 10.238, "b": 3.951, "c": 9.643, "beta": 118.59}, "sites": [["Sc", "4i", 0.0043, 0, 0.171], ["Sc", "4i", 0.1856, 0, 0.6126], ["Mn", "4i", 0.2735, 0, 0.1214], ["Ge", "4i", 0.4819, 0, 0.6246], ["Si", "4i", 0.3629, 0, 0.9342]]}}, "notes_on_the_results": {"notes": ["The formation energy is relative to hcp Sc (ferromagnetic in r²SCAN, unlike the real metal; the moments lower that metal by about 40 meV per Sc atom), antiferromagnetic δ-Mn (lower in r²SCAN than its usual form), diamond Ge and diamond Si.", "The relaxed crystal is itself among the listed phases, one from OQMD."]}, "run_times": {"relaxation_and_ground_state": ["The learned potential PET-OMat, first guess at the structure, which DFT may not use (10 atoms): 9 s on 4 vCPUs (AMD EPYC).", "r²SCAN single point (10 atoms, 72 k-points, spin-polarised): 17 s on 4 vCPUs (AMD EPYC).", "r²SCAN single point, 18 runs (spin-polarised): from 11 s (10 atoms, 300 k-points, light settings) to 48 s (20 atoms, 160 k-points, light settings) on 16 vCPUs (AMD EPYC), summing to 6.5 min.", "r²SCAN relaxation, 3 runs (spin-polarised): from 26 s to 40 s (both of those: 10 atoms, 240 k-points, 6 steps) on 16 vCPUs (AMD EPYC), summing to 1.7 min.", "r²SCAN single point with band energies (10 atoms, 540 k-points, bands at 348 k-points, spin-polarised): 58 s on 16 vCPUs (AMD EPYC).", "Together these used 2.5 vCPU-hours."]}}